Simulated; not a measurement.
{"material": "amorphous Sm₀.₇Si₀.₃O₁.₆₅ on GaN", "family": "amorphous insulators on GaN and silicon carbide", "design": {"channel": "GaN", "host": "Sm", "guest": "Si", "share": 0.3, "nitrogen": 0}, "what": "one cell of amorphous Sm₀.₇Si₀.₃O₁.₆₅", "formula": "Sm26O61Si11", "method": "Quenched from the melt with the learned potential PET-MAD, which also gave the vibrations, and relaxed with its cell in r²SCAN (our DFT code). The gap with vibrations is from one snapshot, so its difference from the gap at rest is noisy. A gap is at Γ. It passes over one filled level for every 20 anions, and up to as many empty ones that are spread over fewer than ten atoms. The optical permittivity is from r²SCAN in VASP.", "check_against_measurements": {"summary": "Barriers for holes were compared with 18 photoemission values from three groups, mostly of simple oxides on GaN. A change of insulator within one group's values was 0.63 eV off, against 1.03 eV for predicting no change, but among the metal oxides alone it was hardly better than predicting no change. Barriers for electrons failed the same check (1.6 eV off, no better than no change), and oxynitrides, the interface's own dipole and the other properties are unchecked.", "properties": {"barrier for holes": {"bar": "missed, with an error in a change of 0.63 eV, where 0.5 was allowed and predicting no change gives 1.03", "least_change_taken_as_resolved": "0.65 eV"}}, "failed": {"barrier for electrons": "an error in a change of 1.63 eV, against a bar of 0.50 and 1.60 for predicting no change"}}, "known_limit": "Against 12 measured cases on GaN and SiC, ten of this method's conduction edges were within about 0.8 eV, as often high as low. MgO's was about 3 eV too low, and that of an oxide of Al and Ti 1.5 eV too high. So a change in the barrier for electrons between insulators was no better than predicting none. Where our DFT code holds a lanthanide's 4f shell in the core, it uses pslibrary's PAW files with an added f projector. That projector was set by agreement with VASP, so a repeat in VASP isn't wholly independent.", "caveats": ["The learned potential treated Sm as Y. DFT has Sm with its 4f shell in the core, so the edges leave out any 4f levels.", "By our own rule, a cell is partly crystallised if its cations' strongest Bragg peak is over half a perfect crystal's. Glassy ones have 0.15 to 0.4 of it, and some lie between.", "The hybrid's gaps of these glasses can miss those of real films by about 2 eV either way. Silica's is 9.9 eV against a measured 8.9 (Afanas'ev and Stesmans, 2000), and MgO's barriers on GaN are 2.3 eV for holes and 0.1 for electrons, against a measured 1.2 and 2.8 (Supardan and colleagues, 2019)."], "quench_ps": 14.1, "partly_crystallised": false, "density_g_cm3": 5.373, "optical_permittivity_zz": 3.207, "gap_ev": {"r2scan": 4.019, "hse06": 5.005, "dielectric_dependent_pbe0": 6.293, "dielectric_dependent_pbe0_with_vibrations": 6.065}, "cations": {"Si": {"anions_around": 4.091, "median_bond_angstrom": 1.635}, "Sm": {"anions_around": 6.154, "median_bond_angstrom": 2.347}}, "largest_force_left_ev_angstrom": 0.043, "structure_from_learned_potential": {"lattice_angstrom": [[11.484, 0.0, 0.0], [0.0, 11.484, 0.0], [0.0, 0.0, 11.484]], "sites_fractional": [["O", 0.9585, 0.4472, 0.6941], ["O", 0.8426, 0.5933, 0.5618], ["O", 0.4077, 0.6257, 0.0013], ["O", 0.3719, 0.4159, 0.1514], ["Si", 0.1632, 0.0433, 0.5155], ["Sm", 0.567, 0.142, 0.7694], ["O", 0.2177, 0.0621, 0.869], ["Si", 0.5362, 0.5783, 0.9789], ["Sm", 0.7162, 0.4261, 0.5536], ["O", 0.4996, 0.8885, 0.3447], ["O", 0.0396, 0.6578, 0.6744], ["Si", 0.2844, 0.9939, 0.7626], ["O", 0.1114, 0.487, 0.4744], ["O", 0.1648, 0.5241, 0.2674], ["O", 0.846, 0.8617, 0.6539], ["Si", 0.5639, 0.677, 0.7387], ["Sm", 0.5919, 0.0469, 0.4504], ["O", 0.9891, 0.0204, 0.7694], ["Sm", 0.0191, 0.3169, 0.5218], ["Sm", 0.9681, 0.496, 0.2804], ["O", 0.7001, 0.307, 0.6925], ["O", 0.2375, 0.0694, 0.6409], ["Sm", 0.3391, 0.2808, 0.5633], ["O", 0.5541, 0.4181, 0.4651], ["Sm", 0.7679, 0.8142, 0.855], ["Sm", 0.0457, 0.3264, 0.0554], ["Sm", 0.9571, 0.6351, 0.964], ["O", 0.3229, 0.4161, 0.4067], ["Si", 0.7286, 0.6642, 0.1445], ["O", 0.9367, 0.2112, 0.6515], ["O", 0.6502, 0.0503, 0.6269], ["O", 0.9899, 0.2061, 0.9183], ["O", 0.2275, 0.3805, 0.9945], ["Si", 0.9177, 0.5841, 0.6811], ["Sm", 0.801, 0.2397, 0.2869], ["Sm", 0.3063, 0.724, 0.8548], ["Sm", 0.7304, 0.7469, 0.5582], ["O", 0.7072, 0.8751, 0.4163], ["Sm", 0.6818, 0.3601, 0.0413], ["O", 0.7033, 0.2046, 0.9077], ["O", 0.4285, 0.2518, 0.7221], ["Sm", 0.3808, 0.0448, 0.0181], ["Sm", 0.0321, 0.8515, 0.7014], ["Sm", 0.9821, 0.9983, 0.9561], ["Sm", 0.2352, 0.5553, 0.0901], ["O", 0.2326, 0.7454, 0.1784], ["O", 0.8629, 0.3749, 0.4283], ["O", 0.9609, 0.3187, 0.2223], ["O", 0.5951, 0.6639, 0.8787], ["O", 0.6179, 0.5827, 0.6473], ["O", 0.8449, 0.4131, 0.9691], ["O", 0.0922, 0.9173, 0.0841], ["O", 0.4397, 0.1773, 0.4193], ["O", 0.383, 0.2382, 0.9668], ["O", 0.2933, 0.6414, 0.4275], ["Sm", 0.4826, 0.3423, 0.2989], ["Si", 0.1918, 0.8219, 0.0648], ["O", 0.3219, 0.9761, 0.1951], ["O", 0.7949, 0.7199, 0.0324], ["Sm", 0.3682, 0.3901, 0.8429], ["O", 0.7487, 0.1493, 0.1183], ["O", 0.6317, 0.7973, 0.7138], ["O", 0.8195, 0.5977, 0.2257], ["O", 0.1464, 0.7102, 0.9816], ["Sm", 0.1678, 0.509, 0.672], ["O", 0.2285, 0.8649, 0.74], ["O", 0.239, 0.5475, 0.836], ["O", 0.2002, 0.2259, 0.1419], ["O", 0.3502, 0.4579, 0.6426], ["O", 0.5816, 0.689, 0.4276], ["O", 0.0396, 0.9844, 0.5423], ["O", 0.7642, 0.1194, 0.4264], ["O", 0.956, 0.8194, 0.8807], ["O", 0.4111, 0.2047, 0.1761], ["O", 0.428, 0.681, 0.7101], ["O", 0.1561, 0.1752, 0.4576], ["Si", 0.2259, 0.5194, 0.3922], ["Sm", 0.0976, 0.1735, 0.7663], ["O", 0.3045, 0.8655, 0.9878], ["O", 0.4203, 0.0027, 0.7887], ["O", 0.5697, 0.0447, 0.983], ["O", 0.1658, 0.3172, 0.6599], ["Sm", 0.8468, 0.0496, 0.5954], ["O", 0.5372, 0.4459, 0.9291], ["Sm", 0.2815, 0.1254, 0.2909], ["Si", 0.3203, 0.2941, 0.087], ["Sm", 0.4528, 0.5652, 0.5263], ["Si", 0.7016, 0.0907, 0.9996], ["O", 0.2432, 0.969, 0.4276], ["O", 0.6505, 0.7612, 0.214], ["O", 0.6581, 0.3452, 0.2276], ["O", 0.037, 0.5173, 0.0879], ["Si", 0.6096, 0.8, 0.3441], ["O", 0.7875, 0.9883, 0.9491], ["O", 0.8462, 0.6274, 0.7949], ["Sm", 0.3175, 0.8332, 0.3193], ["Sm", 0.8465, 0.3095, 0.807], ["O", 0.63, 0.5714, 0.0873]]}, "structure_after_r2scan": {"lattice_angstrom": [[11.552, -0.123, 0.02], [-0.123, 11.852, 0.022], [0.02, 0.022, 11.726]], "sites_fractional": [["O", 0.9558, 0.4565, 0.7093], ["O", 0.8444, 0.5889, 0.5678], ["O", 0.4113, 0.6189, 0.9935], ["O", 0.3698, 0.4098, 0.1476], ["Si", 0.1706, 0.041, 0.5188], ["Sm", 0.5643, 0.1456, 0.7728], ["O", 0.2013, 0.0486, 0.866], ["Si", 0.5411, 0.5783, 0.975], ["Sm", 0.7145, 0.4218, 0.5568], ["O", 0.505, 0.8827, 0.3409], ["O", 0.0366, 0.661, 0.6742], ["Si", 0.2799, 0.9922, 0.765], ["O", 0.1037, 0.4869, 0.4672], ["O", 0.1676, 0.5325, 0.2683], ["O", 0.8432, 0.8635, 0.6553], ["Si", 0.5654, 0.6737, 0.738], ["Sm", 0.5877, 0.0435, 0.4482], ["O", 0.9757, 0.0257, 0.7646], ["Sm", 0.0244, 0.3065, 0.5], ["Sm", 0.9674, 0.4996, 0.283], ["O", 0.6972, 0.2997, 0.6952], ["O", 0.2413, 0.0659, 0.6437], ["Sm", 0.3466, 0.2869, 0.56], ["O", 0.5419, 0.4088, 0.4771], ["Sm", 0.7658, 0.8213, 0.8558], ["Sm", 0.0445, 0.3237, 0.0589], ["Sm", 0.9536, 0.6352, 0.9682], ["O", 0.3197, 0.4278, 0.4068], ["Si", 0.7272, 0.6675, 0.1415], ["O", 0.9376, 0.2175, 0.6436], ["O", 0.6424, 0.05, 0.6273], ["O", 0.9932, 0.2088, 0.9137], ["O", 0.2277, 0.3757, 0.9949], ["Si", 0.9156, 0.587, 0.6871], ["Sm", 0.8014, 0.2391, 0.2873], ["Sm", 0.3053, 0.7232, 0.8538], ["Sm", 0.7337, 0.7428, 0.5572], ["O", 0.7103, 0.872, 0.4136], ["Sm", 0.6782, 0.3557, 0.0418], ["O", 0.707, 0.2031, 0.9082], ["O", 0.4232, 0.2541, 0.7247], ["Sm", 0.381, 0.0446, 0.0183], ["Sm", 0.032, 0.8539, 0.7008], ["Sm", 0.9936, 0.0014, 0.9562], ["Sm", 0.2367, 0.5529, 0.0884], ["O", 0.2377, 0.7444, 0.176], ["O", 0.8568, 0.3774, 0.4262], ["O", 0.9764, 0.3148, 0.2403], ["O", 0.5979, 0.6616, 0.875], ["O", 0.6185, 0.5833, 0.6481], ["O", 0.8472, 0.4094, 0.9756], ["O", 0.0978, 0.9105, 0.0873], ["O", 0.4414, 0.1789, 0.4115], ["O", 0.3833, 0.2395, 0.9646], ["O", 0.2827, 0.6421, 0.4373], ["Sm", 0.481, 0.3444, 0.2975], ["Si", 0.1939, 0.8176, 0.0663], ["O", 0.3261, 0.9738, 0.1981], ["O", 0.7905, 0.7252, 0.031], ["Sm", 0.3687, 0.3967, 0.8438], ["O", 0.7463, 0.1558, 0.1153], ["O", 0.629, 0.793, 0.7111], ["O", 0.821, 0.6005, 0.2137], ["O", 0.1447, 0.7102, 0.9855], ["Sm", 0.1619, 0.5099, 0.6692], ["O", 0.2336, 0.8649, 0.737], ["O", 0.2294, 0.5471, 0.8397], ["O", 0.2027, 0.2178, 0.1341], ["O", 0.3493, 0.4591, 0.6482], ["O", 0.582, 0.6886, 0.4225], ["O", 0.0444, 0.9885, 0.5443], ["O", 0.7627, 0.1198, 0.4279], ["O", 0.9591, 0.8247, 0.8817], ["O", 0.4124, 0.2064, 0.1704], ["O", 0.4297, 0.674, 0.7116], ["O", 0.166, 0.1679, 0.4602], ["Si", 0.221, 0.524, 0.3931], ["Sm", 0.0975, 0.1759, 0.7576], ["O", 0.3051, 0.8621, 0.9893], ["O", 0.4123, 0.009, 0.7999], ["O", 0.5736, 0.0466, 0.983], ["O", 0.162, 0.3205, 0.6444], ["Sm", 0.8431, 0.051, 0.5999], ["O", 0.5437, 0.4498, 0.9276], ["Sm", 0.2819, 0.123, 0.2894], ["Si", 0.3205, 0.2908, 0.0829], ["Sm", 0.4499, 0.5674, 0.5264], ["Si", 0.7055, 0.0932, 0.9988], ["O", 0.2485, 0.9676, 0.434], ["O", 0.655, 0.7592, 0.2157], ["O", 0.6608, 0.3491, 0.2308], ["O", 0.0372, 0.5129, 0.0901], ["Si", 0.6137, 0.7981, 0.3427], ["O", 0.7919, 0.9947, 0.9554], ["O", 0.8445, 0.6351, 0.7955], ["Sm", 0.3175, 0.8303, 0.3229], ["Sm", 0.8504, 0.311, 0.8079], ["O", 0.6278, 0.5775, 0.0858]]}, "run_times": ["r²SCAN and HSE06 on the channel's crystal in our DFT code (4 atoms): 11 s on 16 vCPUs (Intel Xeon).", "melt, quench and vibrations of the glass with PET-MAD, 6 runs (98 atoms): 965 to 2,039 s each on 4 vCPUs (AMD EPYC, Intel Xeon).", "r²SCAN relaxation of the glass in our DFT code, 6 runs (98 atoms): 148 to 1,023 s each on 16 vCPUs (Intel Xeon).", "levels of the glass in our DFT code, once with HSE06 and twice with dielectric-dependent PBE0, 6 runs (98 atoms): 251 to 638 s each on 16 vCPUs (Intel Xeon).", "melt and quench of the insulator on the channel with PET-MAD, 10 runs (283 atoms): 1,147 to 3,467 s each on 16 vCPUs (AMD EPYC).", "r²SCAN relaxation of the stack in our DFT code, 10 runs (373 atoms): 385 to 1,475 s each on 16 vCPUs (AMD EPYC, Intel Xeon)."]}